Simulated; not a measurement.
{"formula": "CuGaRhO4", "space_group": "P4_122", "property": "electric field gradients and quadrupole couplings", "method": {"name": "r²SCAN+U (U = 3 eV on Cu)", "program": "dft", "known_error": "In our tests on 74 crystals, none a known magnet or with a U, 83 quadrupole couplings lay typically 10% from the measured ones, but small ones can be far off, and in four salts with nearly degenerate d orbitals Fe's Mössbauer splittings were mostly 1.6 to 3 times too large."}, "notes": ["The gradients are for atoms at rest. Vzz is the tensor's principal value of largest size. A coupling is the size of eQVzz/h, for the isotope's tabulated quadrupole moment Q (Stone, IAEA, INDC(NDS)-0833, 2021). A site's number counts its element's sites in the structure's order.", "The gradients are those of the magnetic state, whose order, uneven filling of the orbitals or slight distortion can give a site a gradient or an asymmetry that the structure's symmetry forbids. Where it makes a site's atoms differ, the largest is given. An NQR line leaves out the hyperfine field of that order, which would split it.", "The remaining notes are on the crystal's structure and ground state.", "In our tests on ten oxides and oxychlorides of divalent Cu, the gap in r²SCAN with a U missed measured ones by 0.4 eV on average, and was from 1.0 too narrow to 0.4 too wide.", "r²SCAN+U can choose the wrong magnetic order, or give one to a crystal that really has none.", "Where Cu is beyond divalent, the gap and the moments can be false: r²SCAN with a U gave both to LaCuO₃, whose films are paramagnetic metals (Wang et al., arXiv:2504.07369, 2025)."], "caution": "Some of these results are doubtful; see the notes after them.", "structure": {"cell": {"a": 6.106, "c": 7.922}, "sites": [["Cu", "4c", 0.252, 0.252, 0.375], ["Ga", "4a", 0, 0.2458, 0], ["Rh", "4b", 0.5, 0.247, 0], ["O", "8d", 0.0318, 0.245, 0.7499], ["O", "8d", 0.2445, 0.462, 1.0049]], "relaxed_in": "r²SCAN+U (U = 3 eV on Cu)", "starting_structure": "a calculated one from the Open Quantum Materials Database"}, "values": {"sites": {"Cu": {"Vzz_1e21_V_per_m2": -19.2, "asymmetry": 0.01, "Vzz_axis": "at 64° to its shortest bond (to O)", "isotope": "63Cu", "quadrupole_coupling_size_MHz": 102, "highest_NQR_line_MHz": 51.0}, "Ga": {"Vzz_1e21_V_per_m2": 2.06, "asymmetry": 0.99, "isotope": "69Ga", "quadrupole_coupling_size_MHz": 8.51, "highest_NQR_line_MHz": 4.9}, "Rh": {"Vzz_1e21_V_per_m2": -2.17, "asymmetry": 0.47}, "O1": {"Vzz_1e21_V_per_m2": -3.44, "asymmetry": 0.94, "isotope": "17O", "quadrupole_coupling_size_MHz": 2.13, "highest_NQR_line_MHz": 0.568}, "O2": {"Vzz_1e21_V_per_m2": -3.32, "asymmetry": 0.37, "isotope": "17O", "quadrupole_coupling_size_MHz": 2.06, "highest_NQR_line_MHz": 0.602}}}, "ground_state": {"method": "r²SCAN+U", "program": "dft", "energy_above_hull_meV_per_atom": 25, "magnetic_order": "ferromagnetic", "kind_of_order_is_decided_in_this_method": false}, "notes_on_the_results": {"notes": ["Among the atoms of Cu, Vzz lies along 4 different directions.", "By Löwdin's projections, Cu's d orbitals hold 9.35 electrons, and dxy + dx²−y² − (dxz + dyz)/2 − dz² is −0.59, with z along the axis of Vzz. These counts move charge from anions to cations, so they compare only between sites with like neighbours, and to about 0.03 electron. A positive imbalance makes Vzz more positive, but uneven p orbitals, which aren't counted, often outweigh it.", "Where the asymmetry is near 1, Vzz's sign and axis say little.", "The remaining notes are on the crystal's structure and ground state.", "The magnetic order is undecided, since the lowest states are too close to rank with confidence.", "The gap depends on the order: in r²SCAN+U and on the same k-points, another state, with opposed spins and no net moment, has a gap that is 0.18 eV wider.", "The electrons with a U may settle in several states, and this is the lowest that a search found in this cell."]}, "run_times": {"this_property": ["r²SCAN+U single point with electric field gradients (28 atoms, 180 k-points, spin-polarised): 71 s on 16 vCPUs (AMD EPYC).", "r²SCAN+U single point (28 atoms, 180 k-points, spin-polarised): 90 s on 16 vCPUs (AMD EPYC).", "Together these used 43 vCPU-minutes."]}}